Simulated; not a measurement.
{"series": "cyclo[C(CH2CH3)(O)CHCCHCH]*, on the clean faces of conductors", "what_changes": "the face", "about": "These values are gathered from the members' own records, and the series may have further members that aren't given here. A pair of members is compared in the methods that have both. The methods disagree on it if two put it in opposite orders, each by more than any stated margin, and it's otherwise too close to tell if one is within that margin. Signs are counted likewise. A percentage is null where the mean size is within the margin. Agreement between methods doesn't show that they're right.", "quantities": [{"quantity": "the energy of 7 CH4(g) + H2O(g) → cyclo[C(CH2CH3)(O)CHCCHCH]* + 11 H2(g), in eV", "methods_and_checks": ["Plane-wave PAW DFT. rev-vdW-DF2 made the structures and vibrations, from starts that learned potentials proposed, and r²SCAN+rVV10, optB88-vdW and RPBE are single points on those structures. optB88-vdW is close kin to rev-vdW-DF2, so their agreement shows little, and RPBE has no dispersion, so it binds large fragments too weakly. A star marks what is adsorbed. Each fragment is alone in its cell on a clean face, where a film that grows is crowded and rough. Energies are electronic, with no zero-point energy unless they say so. Against 9 binding energies of H, O and small molecules on Ru, Rh and Ir, derived from measurements, the mean absolute error was 0.33 eV (29% of the mean size) in rev-vdW-DF2, 0.49 (43%) in r²SCAN+rVV10, 0.33 (29%) in optB88-vdW and 0.29 (25%) in RPBE. In rev-vdW-DF2, all of them were too strong. RPBE's error is mostly that of NH₃ and two alkanes, which it binds too weakly or not at all. In rev-vdW-DF2, 7 differences between them of over 0.2 eV (0.61 on average) were 25% off, and 100% had the right sign. So rev-vdW-DF2 missed our pass mark (0.2 eV and 25%, with differences under 50% off and 85% right in sign). Trends between faces are barely tested. No measured case had a halogen, a precursor or a large ligand, or was on Mo or a compound."], "members": [{"member": "Ir(100)", "rev-vdW-DF2": 5.84, "r²SCAN+rVV10": 6.42, "optB88-vdW": 5.93, "RPBE": 8.7}, {"member": "Ir(211)", "rev-vdW-DF2": 5.97, "r²SCAN+rVV10": 6.66, "optB88-vdW": 6.03, "RPBE": 8.56}, {"member": "Rh(211)", "rev-vdW-DF2": 6.23, "r²SCAN+rVV10": 6.8, "optB88-vdW": 6.28, "RPBE": 9.38}], "agreement": {"margin": 0.05, "all methods but RPBE": {"on_each_member's_sign": {"agree": 3, "disagree": 0}, "on_each_pair's_order": {"agree": 3, "disagree": 0}}, "all methods": {"on_each_member's_sign": {"agree": 3, "disagree": 0}, "on_each_pair's_order": {"agree": 2, "disagree": 1}}, "r²SCAN+rVV10 against rev-vdW-DF2": {"on_each_member's_sign": {"agree": 3, "disagree": 0}, "on_each_pair's_order": {"agree": 3, "disagree": 0}, "mean_difference": 0.613, "mean_absolute_difference_as_percent_of_the_mean_size": 10.2, "mean_absolute_difference_in_changes_between_members_as_percent_of_their_mean_size": 30.8}, "optB88-vdW against rev-vdW-DF2": {"on_each_member's_sign": {"agree": 3, "disagree": 0}, "on_each_pair's_order": {"agree": 3, "disagree": 0}, "mean_difference": 0.0667, "mean_absolute_difference_as_percent_of_the_mean_size": 1.1, "mean_absolute_difference_in_changes_between_members_as_percent_of_their_mean_size": 10.3}, "RPBE against rev-vdW-DF2": {"on_each_member's_sign": {"agree": 3, "disagree": 0}, "on_each_pair's_order": {"agree": 2, "disagree": 1}, "mean_difference": 2.87, "mean_absolute_difference_as_percent_of_the_mean_size": 47.7, "mean_absolute_difference_in_changes_between_members_as_percent_of_their_mean_size": 143.6}}}]}